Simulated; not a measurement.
{"formula": "NaPbBi", "space_group": "Cmc2_1", "property": "Bader charges", "method": {"name": "r²SCAN+rVV10, with Bader's analysis of the density", "program": "our DFT code", "known_error": "In our tests on over 100 crystals, our DFT code's and VASP's mean charges of an element differed by 0.01 e in the median, and by about 0.3 e at most, in perchlorates, where our DFT code's match a calculation with all the electrons."}, "notes": ["A Bader charge is not an oxidation state: in a salt it's usually smaller, and in an alloy it also counts how the atoms share the space.", "Our own script averages the atoms' charges, and gives any maximum of the density on a bond between two like atoms of a non-metal or metalloid to those atoms.", "Electrons between the atoms, as in an electride, count as an atom's unless the density has a maximum there.", "The values leave out spin–orbit coupling."], "caution": "The crystal's structure or ground state is in some doubt; see the notes after the results.", "values": {"mean_charges_e": {"Na": 0.81, "Pb": -0.11, "Bi": -0.7}, "mean_basin_volumes_Å3": {"Na": 11.1, "Pb": 38.2, "Bi": 45.6}}, "structure": {"cell": {"a": 4.925, "b": 10.453, "c": 7.375}, "sites": [["Na", "4a", 0, 0.0332, 0], ["Pb", "4a", 0, 0.3354, 0.2156], ["Bi", "4a", 0, 0.3498, 0.7916]], "relaxed_in": "r²SCAN+rVV10", "starting_structure": "a calculated one from the Alexandria database"}, "ground_state": {"method": "r²SCAN+rVV10", "program": "our DFT code", "energy_above_hull_meV_per_atom": 1, "magnetic_order": "none"}, "notes_on_the_results": {"notes": ["The remaining notes are on the crystal's structure and ground state.", "Learned potentials relaxed some other structures of this formula and put them higher, and DFT didn't calculate them, so one may still be lower."]}, "run_times": {"this_property": ["Our DFT code, r²SCAN+rVV10 single point with Bader charges (6 atoms, 480 k-points): 37 s on 4 vCPUs (Intel Xeon)."]}}